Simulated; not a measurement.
{"formula": "YScGa4", "space_group": "Immm", "property": "electric field gradients and quadrupole couplings", "method": {"name": "r²SCAN", "program": "dft", "known_error": "In our tests on 74 crystals, 83 quadrupole couplings of various elements lay typically 10% from the measured ones, and within 25% four times in five, though small ones can be far off."}, "notes": ["The gradients are for atoms at rest. Vzz is the tensor's principal value of largest size. A coupling is the size of eQVzz/h, for the isotope's tabulated quadrupole moment Q (Stone, IAEA, INDC(NDS)-0833, 2021)."], "caution": "Some of these results are doubtful; see the notes after them.", "values": {"sites": {"Y": {"Vzz_1e21_V_per_m2": 0.91, "asymmetry": 0.31}, "Sc": {"Vzz_1e21_V_per_m2": -0.42, "asymmetry": 0.94, "isotope": "45Sc", "quadrupole_coupling_size_MHz": 2.22, "highest_NQR_line_MHz": 0.431}, "Ga": {"Vzz_1e21_V_per_m2": 1.88, "asymmetry": 0.29, "Vzz_axis": "at 65° to its shortest bond (to Ga)", "isotope": "69Ga", "quadrupole_coupling_size_MHz": 7.76, "highest_NQR_line_MHz": 3.93}}}, "structure": {"cell": {"a": 4.13, "b": 7.971, "c": 7.186}, "sites": [["Y", "2a", 0, 0, 0], ["Sc", "2d", 0.5, 0, 0.5], ["Ga", "8l", 0, 0.2437, 0.3339]], "relaxed_in": "r²SCAN", "starting_structure": "a calculated one from the Alexandria database"}, "ground_state": {"method": "r²SCAN", "program": "dft", "energy_above_hull_meV_per_atom": 40, "magnetic_order": "none"}, "notes_on_the_results": {"notes": ["By Löwdin's projections, Ga's p orbital along the axis of Vzz holds 0.87 electrons, and the two across it 0.81 each on average. These counts move charge from anions to cations, so they compare only between sites with like neighbours, and to about 0.03 electron. In our tests an imbalance of under 0.2 electron followed the gradient poorly.", "At Y and Sc, a coarser mesh of k-points may change the gradient by up to a quarter, or by 0.04 × 10²¹ V/m² where it is small.", "Where the asymmetry is near 1, Vzz's sign and axis say little.", "The remaining notes are on the crystal's structure and ground state.", "The crystal's relaxation moved far from the starting structure."]}, "run_times": {"this_property": ["r²SCAN single point with electric field gradients, 2 runs (6 atoms): 10 s (1,728 k-points) and 20 s (4,320 k-points) on 16 vCPUs (AMD EPYC).", "r²SCAN single point (6 atoms, 768 k-points): 24 s on 4 vCPUs (AMD EPYC).", "Together these used 9.6 vCPU-minutes."]}}